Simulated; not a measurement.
{"formula": "BaDy2PdO5", "space_group": "P4/mbm", "property": "point defect", "of": {"defect": "N on O's site", "site": ["O", "8k", 0.3591, 0.8591, 0.259]}, "method": {"name": "HSE06 supercell at one k-point, with the atoms held where r²SCAN left them after a search in PBEsol, and corrected for its size", "program": "VASP 6.6.1, with our DFT code for the band gap and the permittivities, and pydefect 0.10.1 for the correction"}, "notes": ["Each charge's spin was chosen at a k-point that splits degenerate levels, and in PBEsol unless another came close there, so a higher one may be the true one. Only the nearest neighbours are listed, so longer bonds may be left out.", "In such a compound of Pd, HSE06's gap may be too wide as well as too narrow, and the levels' depths err with it.", "The remaining notes are on the crystal's structure and ground state.", "Dy is calculated as trivalent, with its 4f electrons held in the core, so their moment and levels are left out. Its PAW file is pslibrary's, regenerated with an added f projector that was set by agreement with VASP.", "The gap in r²SCAN is usually too narrow, but the 4f levels that are left out, above all Pr's and Tb's, can really lie inside a wide gap, and make the real one narrower still."], "caution": "Some of these results are doubtful; see the notes after them.", "values": {"host_band_gap_eV": 3.89, "stable_charges": [1, 0, -1], "transition_levels": [{"charges": "+1/0", "above_valence_band_eV": 0.83, "below_conduction_band_eV": 3.06}, {"charges": "0/-1", "above_valence_band_eV": 1.64, "below_conduction_band_eV": 2.24}]}, "structure": {"cell": {"a": 6.512, "c": 5.855}, "sites": [["Ba", "2a", 0, 0, 0], ["Dy", "4h", 0.1731, 0.6731, 0.5], ["Pd", "2d", 0, 0.5, 0], ["O", "2b", 0, 0, 0.5], ["O", "8k", 0.3591, 0.8591, 0.259]], "relaxed_in": "r²SCAN", "starting_structure": "a measured one from the Crystallography Open Database"}, "ground_state": {"method": "r²SCAN", "program": "our DFT code", "energy_above_hull_meV_per_atom": 0, "magnetic_order_without_4f_moments": "none"}, "notes_on_the_results": {"notes": ["Charges from +1 to −1 were calculated, in a supercell of 72 atoms whose images lie 10.9 Å apart. There, at one mean-value k-point, away from Γ, VASP relaxed ten defect structures with PBEsol, and then, with r²SCAN, the best at each charge that the defect held. A relaxation stops, often at its first step in the second functional, once it is predicted to gain under 4 meV more in the first or 8 meV in the second, and that gain is counted. One that runs out of steps may have up to 50 meV left. The size correction (after Kumagai and Oba) uses a static permittivity of 23. Of two sites it is on the one that is lowest at a charge of −1, by 1.18 eV in PBEsol. Its other charges were started only there, and on another site its levels may differ.", "VASP then ran HSE06 on four of the defect's structures and on the perfect cell, with the atoms held. Those are the states that were stable in r²SCAN or might become so, and the hybrid hasn't tested any other charge. The valence-band top is the perfect cell's highest level, moved by r²SCAN's step from its k-point to the true top, and the gap of 3.9 eV is HSE06's by our DFT code. The 4f electrons of Dy are held in the core, so any band edge, level or trapping that they would bring is left out.", "As the Fermi level rises through the gap, the defect's charge goes from +1 to 0, then −1. (+1/0) lies 0.83 eV above the valence-band top and 3.06 eV below the conduction-band bottom. (0/−1) lies 1.64 eV above the valence-band top and 2.24 eV below the conduction-band bottom.", "Counting from the valence-band top, the study from r²SCAN's energies, in the same gap, has (+1/0) at 1.01 eV; (0/−1) at 1.79 eV.", "At a charge of −1, it has 1 Pd at 1.97 Å, 3 Dy at 2.17 to 2.48 Å and 2 Ba at 2.88 Å, where O had 1 Pd at 2.00 Å, 3 Dy at 2.22 to 2.49 Å and 2 Ba at 2.93 Å. At a charge of 0, with one unpaired electron and 56% of the atoms' spin on one N, it has 1 Pd at 1.91 Å, 3 Dy at 2.26 to 2.57 Å and 2 Ba at 2.91 Å, where O had 1 Pd at 2.00 Å, 3 Dy at 2.22 to 2.49 Å and 2 Ba at 2.93 Å. At a charge of +1, with two unpaired electrons and 57% of the atoms' spin on one N, it has 1 Pd at 1.84 Å, 3 Dy at 2.38 to 2.73 Å and 2 Ba at 2.93 Å, where O had 1 Pd at 2.00 Å, 3 Dy at 2.22 to 2.49 Å and 2 Ba at 2.93 Å."], "on_the_method": {"known_error": "Only two deep acceptors' levels were checked, which were 0.06 and 0.13 eV deeper than measured."}}, "run_times": {"this_property": ["Our DFT code, r²SCAN single point (18 atoms, 36 k-points): 13 s on 4 vCPUs (Intel Xeon).", "Our DFT code, HSE06 single point with band energies (18 atoms, 36 k-points, bands at 6 k-points): 2.6 min on 16 vCPUs (Intel Xeon).", "Our DFT code, r²SCAN single point with band energies (18 atoms, 5×5×5 k-mesh, bands at 4 k-points): 21 s on 4 vCPUs (Intel Xeon).", "Our DFT code, r²SCAN DFPT Γ-point phonons, permittivity and Born charges with their ground state (18 atoms, 54 k-points, 96-point k-mesh for the field's response in a reduced basis): 4.4 min on 16 vCPUs (AMD EPYC).", "pydefect, finite-size charge corrections, 17 runs: 2 to 3 s each on 4 vCPUs (AMD EPYC), summing to 43 s.", "Its runs, timed or not, include those on the perfect crystal, and the semilocal search for the defect's structures."]}}